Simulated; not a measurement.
{"material": "ZnS₀.₆₈₇₅Te₀.₃₁₂₅/GaAs on GaAs(110)", "family": "junctions between semiconductors of different families", "design": {"substrate": "GaAs", "face": "110", "first": "ZnS0.6875Te0.3125", "second": "GaAs"}, "junction": "ZnS₀.₆₈₇₅Te₀.₃₁₂₅/GaAs on GaAs(110)", "substrate": "GaAs", "face": "110", "method": "VASP. Each layer is strained to the substrate's lattice and relaxed in r²SCAN+rVV10. Its band edges are HSE06's, plus the shift that spin–orbit coupling gives the valence edge in r²SCAN. A superlattice of the two, relaxed in r²SCAN, lines them up. An alloy's conduction edge is the centre of its lowest unfolded valley. Its valence edge comes from the centre of its cell's three top levels, split again by the standard three-band formula, with its parents' calculated splitting under this strain and the cell's own strength of spin–orbit coupling.", "check_against_measurements": {"summary": "Against 14 measured junctions between families, the barrier for holes missed by 0.38 eV on average and by up to 0.75. Ten have germanium or its tin alloy as one side, six of them from one laboratory, and all ten steps came out too large in size. Only two join a III–V to a II–VI, and both came out about 0.2 eV too small. The other two, with silicon and copper chloride, came out 0.6 eV too small, and silicon-rich layers were left out of these rules after that was seen. Ten were measured on (001), where the offset depends on the interface's make-up, and all were calculated on (110). Barriers for electrons missed by 0.34 on average, their changes were no better than predicting none, and the gaps weren't scored.", "properties": {"barrier for holes": {"bar": "missed, with values 0.38 eV off on average against a bar of 0.34, though its error in a change is 0.17 where predicting no change has 0.49", "least_change_taken_as_resolved": "0.65 eV"}}, "failed": {"barrier for electrons": "an error in a change of 0.34 eV, against a bar of 0.17 and 0.33 for predicting no change"}}, "limits": "The atoms are at rest and the interfaces abrupt. Each layer is taken as coherent and uniform, whether or not it could be grown so. This method's gaps are mostly too small, by up to about 0.3 eV in cubic III–V compounds, 0.5 in cubic II–VI ones and 0.9 in ZnO, so it can close a narrow gap that is really open. Real interfaces between families mix and dope each other, which is left out. Against the centre of the top levels in cells of 256 atoms, in r²SCAN without spin–orbit coupling, an alloy's valence edge was mostly within 0.04 eV, but up to 0.12 too low in alloys of very unlike anions, whose highest, partly localised level lay up to 0.18 above it. The small cell also mixes the valleys, so the conduction edge can lie 0.3 eV above the cell's lowest level, and is then uncertain by about 0.1.", "definition": "A barrier is the step in energy that a carrier meets in passing from the first layer into the second, as the mean of the superlattice's two interfaces. For electrons it is the second layer's conduction edge less the first's, and for holes the first layer's valence edge less the second's.", "barriers_eV": {"HSE06": {"electrons": -0.083, "holes": -0.581}, "HSE06 with spin–orbit coupling": {"electrons": -0.083, "holes": -0.566}}, "alignment_as_calculated": "of type I, with both carriers in the second layer, though its smaller barrier is near enough to zero for the method's error to change the type", "first_layer": {"material": "ZnS0.6875Te0.3125", "cell": "one special quasirandom structure of 32 atoms", "unstrained_a_by_Vegards_law_A": 5.595, "mean_strain_in_plane_percent": 1.0, "strain_along_growth_axis_percent": -0.54, "mean_tensile_stress_in_plane_GPa": 1.4, "mean_bond_lengths_A": {"Zn–S": 2.37, "Zn–Te": 2.593}, "band_gap_eV": {"HSE06": 2.076, "HSE06 with spin–orbit coupling": 1.954}, "HSE06_valleys_above_conduction_edge_eV": {"Γ": [0.0], "L": [1.08, 1.08, 1.19, 1.2], "X": [1.21, 1.22, 1.21], "Δ": [1.33, 1.33, 1.32]}, "splitting_of_top_two_valence_bands_from_its_parents_under_this_strain_eV": 0.071, "small_cells_own_highest_level_above_the_valence_edge_eV": 0.156, "structure_before_relaxing": {"cell_A": [[7.992, 0.0, 0.0], [0.0, 11.302, 0.0], [0.0, 0.0, 7.865]], "symbols": ["Zn", "S", "Zn", "S", "Zn", "Te", "Zn", "S", "Zn", "S", "Zn", "S", "Zn", "S", "Zn", "Te", "Zn", "S", "Zn", "S", "Zn", "S", "Zn", "S", "Zn", "S", "Zn", "Te", "Zn", "Te", "Zn", "Te"], "positions_A": [[0.0, 0.0, 0.983], [0.0, 1.413, 2.95], [1.998, 2.826, 2.95], [1.998, 4.238, 0.983], [0.0, 0.0, 4.916], [0.0, 1.413, 6.882], [1.998, 2.826, 6.882], [1.998, 4.238, 4.916], [0.0, 5.651, 0.983], [0.0, 7.064, 2.95], [1.998, 8.476, 2.95], [1.998, 9.889, 0.983], [0.0, 5.651, 4.916], [0.0, 7.064, 6.882], [1.998, 8.476, 6.882], [1.998, 9.889, 4.916], [3.996, 0.0, 0.983], [3.996, 1.413, 2.95], [5.994, 2.826, 2.95], [5.994, 4.238, 0.983], [3.996, 0.0, 4.916], [3.996, 1.413, 6.882], [5.994, 2.826, 6.882], [5.994, 4.238, 4.916], [3.996, 5.651, 0.983], [3.996, 7.064, 2.95], [5.994, 8.476, 2.95], [5.994, 9.889, 0.983], [3.996, 5.651, 4.916], [3.996, 7.064, 6.882], [5.994, 8.476, 6.882], [5.994, 9.889, 4.916]]}, "structure_after_relaxing": {"cell_A": [[7.992, 0.0, 0.0], [0.0, 11.302, 0.0], [0.0, 0.0, 7.869]], "symbols": ["Zn", "S", "Zn", "S", "Zn", "Te", "Zn", "S", "Zn", "S", "Zn", "S", "Zn", "S", "Zn", "Te", "Zn", "S", "Zn", "S", "Zn", "S", "Zn", "S", "Zn", "S", "Zn", "Te", "Zn", "Te", "Zn", "Te"], "positions_A": [[0.147, 0.014, 1.15], [0.018, 1.576, 2.893], [1.984, 2.872, 2.946], [1.998, 4.246, 1.034], [-0.014, 0.177, 4.716], [0.014, 1.538, 6.907], [2.125, 3.032, 6.886], [1.991, 4.242, 4.864], [0.007, 5.561, 1.006], [0.024, 6.934, 2.933], [2.013, 8.3, 2.829], [2.008, 9.893, 1.052], [0.024, 5.591, 4.905], [0.059, 6.909, 6.914], [1.851, 8.474, 7.049], [1.997, 9.898, 4.883], [3.859, 0.14, 0.998], [3.969, 1.556, 2.931], [6.0, 2.846, 2.928], [6.0, 4.245, 1.033], [3.976, 0.288, 4.934], [3.967, 1.574, 6.925], [5.855, 2.996, 6.9], [5.995, 4.243, 4.866], [4.002, 5.466, 1.126], [3.96, 6.926, 2.924], [5.968, 8.146, 2.942], [5.984, 9.892, 1.03], [3.975, 5.493, 4.759], [3.98, 6.959, 6.896], [6.195, 8.306, 6.886], [5.97, 9.893, 4.869]]}}, "second_layer": {"material": "GaAs", "cell": "four atoms", "unstrained_a_by_Vegards_law_A": 5.651, "mean_strain_in_plane_percent": 0.0, "strain_along_growth_axis_percent": -0.0, "mean_tensile_stress_in_plane_GPa": -0.0, "mean_bond_lengths_A": {"Ga–As": 2.447}, "band_gap_eV": {"HSE06": 1.412, "HSE06 with spin–orbit coupling": 1.304}, "HSE06_valleys_above_conduction_edge_eV": {"Γ": [-0.0], "L": [0.35, 0.35, 0.35, 0.35], "Δ": [0.62, 0.62, 0.62], "X": [0.65, 0.65, 0.65]}, "r2SCAN_splitting_of_top_two_valence_bands_eV": 0.0, "structure_before_relaxing": {"cell_A": [[3.996, 0.0, 0.0], [0.0, 5.651, 0.0], [0.0, 0.0, 3.996]], "symbols": ["Ga", "As", "Ga", "As"], "positions_A": [[0.0, 0.0, 0.999], [0.0, 1.413, 2.997], [1.998, 2.826, 2.997], [1.998, 4.238, 0.999]]}, "structure_after_relaxing": {"cell_A": [[3.996, 0.0, 0.0], [0.0, 5.651, 0.0], [0.0, 0.0, 3.996]], "symbols": ["Ga", "As", "Ga", "As"], "positions_A": [[0.0, 0.0, 0.999], [0.0, 1.413, 2.997], [1.998, 2.826, 2.997], [1.998, 4.238, 0.999]]}}, "superlattice_before_relaxing": {"cell_A": [[7.992, 0.0, 0.0], [0.0, 11.302, 0.0], [0.0, 0.0, 31.722]], "symbols": ["Zn", "S", "Zn", "S", "Zn", "Te", "Zn", "S", "Zn", "S", "Zn", "S", "Zn", "S", "Zn", "Te", "Zn", "S", "Zn", "S", "Zn", "S", "Zn", "S", "Zn", "S", "Zn", "Te", "Zn", "Te", "Zn", "Te", "Zn", "S", "Zn", "S", "Zn", "Te", "Zn", "S", "Zn", "S", "Zn", "S", "Zn", "S", "Zn", "Te", "Zn", "S", "Zn", "S", "Zn", "S", "Zn", "S", "Zn", "S", "Zn", "Te", "Zn", "Te", "Zn", "Te", "Ga", "As", "Ga", "As", "Ga", "As", "Ga", "As", "Ga", "As", "Ga", "As", "Ga", "As", "Ga", "As", "Ga", "As", "Ga", "As", "Ga", "As", "Ga", "As", "Ga", "As", "Ga", "As", "Ga", "As", "Ga", "As", "Ga", "As", "Ga", "As", "Ga", "As", "Ga", "As", "Ga", "As", "Ga", "As", "Ga", "As", "Ga", "As", "Ga", "As", "Ga", "As", "Ga", "As", "Ga", "As", "Ga", "As", "Ga", "As", "Ga", "As", "Ga", "As"], "positions_A": [[0.147, 0.014, 1.15], [0.018, 1.576, 2.893], [1.984, 2.872, 2.946], [1.998, 4.246, 1.034], [7.978, 0.177, 4.716], [0.014, 1.538, 6.907], [2.125, 3.032, 6.886], [1.991, 4.242, 4.864], [0.007, 5.561, 1.006], [0.024, 6.934, 2.933], [2.013, 8.3, 2.829], [2.008, 9.893, 1.052], [0.024, 5.591, 4.905], [0.059, 6.909, 6.914], [1.851, 8.474, 7.049], [1.997, 9.898, 4.883], [3.859, 0.14, 0.998], [3.969, 1.556, 2.931], [6.0, 2.846, 2.928], [6.0, 4.245, 1.033], [3.976, 0.288, 4.934], [3.967, 1.574, 6.925], [5.855, 2.996, 6.9], [5.995, 4.243, 4.866], [4.002, 5.466, 1.126], [3.96, 6.926, 2.924], [5.968, 8.146, 2.942], [5.984, 9.892, 1.03], [3.975, 5.493, 4.759], [3.98, 6.959, 6.896], [6.195, 8.306, 6.886], [5.97, 9.893, 4.869], [0.147, 0.014, 9.019], [0.018, 1.576, 10.763], [1.984, 2.872, 10.815], [1.998, 4.246, 8.903], [7.978, 0.177, 12.585], [0.014, 1.538, 14.776], [2.125, 3.032, 14.755], [1.991, 4.242, 12.734], [0.007, 5.561, 8.875], [0.024, 6.934, 10.802], [2.013, 8.3, 10.698], [2.008, 9.893, 8.922], [0.024, 5.591, 12.774], [0.059, 6.909, 14.783], [1.851, 8.474, 14.918], [1.997, 9.898, 12.753], [3.859, 0.14, 8.868], [3.969, 1.556, 10.8], [6.0, 2.846, 10.798], [6.0, 4.245, 8.902], [3.976, 0.288, 12.804], [3.967, 1.574, 14.794], [5.855, 2.996, 14.769], [5.995, 4.243, 12.736], [4.002, 5.466, 8.996], [3.96, 6.926, 10.793], [5.968, 8.146, 10.812], [5.984, 9.892, 8.9], [3.975, 5.493, 12.628], [3.98, 6.959, 14.765], [6.195, 8.306, 14.756], [5.97, 9.893, 12.738], [0.0, 0.0, 16.738], [0.0, 1.413, 18.736], [1.998, 2.826, 18.736], [1.998, 4.238, 16.738], [0.0, 0.0, 20.734], [0.0, 1.413, 22.732], [1.998, 2.826, 22.732], [1.998, 4.238, 20.734], [0.0, 0.0, 24.73], [0.0, 1.413, 26.728], [1.998, 2.826, 26.728], [1.998, 4.238, 24.73], [0.0, 0.0, 28.725], [0.0, 1.413, 30.723], [1.998, 2.826, 30.723], [1.998, 4.238, 28.725], [0.0, 5.651, 16.738], [0.0, 7.064, 18.736], [1.998, 8.476, 18.736], [1.998, 9.889, 16.738], [0.0, 5.651, 20.734], [0.0, 7.064, 22.732], [1.998, 8.476, 22.732], [1.998, 9.889, 20.734], [0.0, 5.651, 24.73], [0.0, 7.064, 26.728], [1.998, 8.476, 26.728], [1.998, 9.889, 24.73], [0.0, 5.651, 28.725], [0.0, 7.064, 30.723], [1.998, 8.476, 30.723], [1.998, 9.889, 28.725], [3.996, 0.0, 16.738], [3.996, 1.413, 18.736], [5.994, 2.826, 18.736], [5.994, 4.238, 16.738], [3.996, 0.0, 20.734], [3.996, 1.413, 22.732], [5.994, 2.826, 22.732], [5.994, 4.238, 20.734], [3.996, 0.0, 24.73], [3.996, 1.413, 26.728], [5.994, 2.826, 26.728], [5.994, 4.238, 24.73], [3.996, 0.0, 28.725], [3.996, 1.413, 30.723], [5.994, 2.826, 30.723], [5.994, 4.238, 28.725], [3.996, 5.651, 16.738], [3.996, 7.064, 18.736], [5.994, 8.476, 18.736], [5.994, 9.889, 16.738], [3.996, 5.651, 20.734], [3.996, 7.064, 22.732], [5.994, 8.476, 22.732], [5.994, 9.889, 20.734], [3.996, 5.651, 24.73], [3.996, 7.064, 26.728], [5.994, 8.476, 26.728], [5.994, 9.889, 24.73], [3.996, 5.651, 28.725], [3.996, 7.064, 30.723], [5.994, 8.476, 30.723], [5.994, 9.889, 28.725]]}, "superlattice_after_relaxing": {"cell_A": [[7.992, 0.0, 0.0], [0.0, 11.302, 0.0], [0.0, 0.0, 31.722]], "symbols": ["Zn", "S", "Zn", "S", "Zn", "Te", "Zn", "S", "Zn", "S", "Zn", "S", "Zn", "S", "Zn", "Te", "Zn", "S", "Zn", "S", "Zn", "S", "Zn", "S", "Zn", "S", "Zn", "Te", "Zn", "Te", "Zn", "Te", "Zn", "S", "Zn", "S", "Zn", "Te", "Zn", "S", "Zn", "S", "Zn", "S", "Zn", "S", "Zn", "Te", "Zn", "S", "Zn", "S", "Zn", "S", "Zn", "S", "Zn", "S", "Zn", "Te", "Zn", "Te", "Zn", "Te", "Ga", "As", "Ga", "As", "Ga", "As", "Ga", "As", "Ga", "As", "Ga", "As", "Ga", "As", "Ga", "As", "Ga", "As", "Ga", "As", "Ga", "As", "Ga", "As", "Ga", "As", "Ga", "As", "Ga", "As", "Ga", "As", "Ga", "As", "Ga", "As", "Ga", "As", "Ga", "As", "Ga", "As", "Ga", "As", "Ga", "As", "Ga", "As", "Ga", "As", "Ga", "As", "Ga", "As", "Ga", "As", "Ga", "As", "Ga", "As", "Ga", "As", "Ga", "As"], "positions_A": [[0.175, 0.035, 0.991], [0.025, 1.516, 2.832], [1.997, 2.813, 2.92], [2.005, 4.19, 0.978], [7.979, 0.107, 4.652], [0.011, 1.454, 6.859], [2.121, 2.948, 6.855], [1.995, 4.174, 4.84], [0.009, 5.542, 0.98], [0.029, 6.842, 2.956], [2.011, 8.202, 2.784], [2.011, 9.81, 1.009], [0.024, 5.514, 4.906], [0.054, 6.847, 6.898], [1.851, 8.402, 6.992], [1.999, 9.825, 4.823], [3.853, 0.056, 1.078], [3.973, 1.495, 2.979], [5.993, 2.783, 2.915], [5.999, 4.186, 1.001], [3.978, 0.212, 4.951], [3.968, 1.5, 6.921], [5.857, 2.92, 6.871], [5.996, 4.175, 4.845], [4.005, 5.523, 0.9], [3.966, 6.831, 2.846], [5.98, 8.048, 2.899], [6.003, 9.848, 1.023], [3.978, 5.428, 4.707], [3.981, 6.89, 6.852], [6.192, 8.248, 6.858], [5.971, 9.818, 4.821], [0.145, -0.057, 8.983], [0.017, 1.504, 10.733], [1.985, 2.807, 10.78], [1.998, 4.175, 8.866], [7.97, 0.085, 12.544], [-0.008, 1.479, 14.731], [2.148, 2.947, 14.735], [1.99, 4.167, 12.705], [0.006, 5.487, 8.845], [0.023, 6.852, 10.774], [2.011, 8.22, 10.642], [2.005, 9.817, 8.866], [0.005, 5.507, 12.738], [-0.001, 6.903, 14.727], [1.817, 8.416, 14.869], [1.992, 9.817, 12.679], [3.857, 0.058, 8.841], [3.965, 1.483, 10.76], [5.993, 2.77, 10.746], [5.999, 4.175, 8.86], [3.982, 0.182, 12.733], [3.994, 1.458, 14.72], [5.833, 2.963, 14.711], [5.985, 4.17, 12.665], [4.002, 5.403, 8.96], [3.958, 6.85, 10.772], [5.97, 8.072, 10.816], [5.983, 9.813, 8.893], [3.976, 5.423, 12.62], [3.996, 6.97, 14.734], [6.18, 8.406, 14.928], [5.974, 9.805, 12.755], [-0.001, -0.011, 16.912], [-0.001, 1.488, 18.817], [1.991, 2.894, 18.752], [2.007, 4.276, 16.752], [0.0, 0.079, 20.805], [0.001, 1.503, 22.783], [1.998, 2.912, 22.762], [1.999, 4.31, 20.754], [0.0, 0.079, 24.765], [-0.003, 1.482, 26.762], [1.999, 2.884, 26.756], [1.999, 4.313, 24.766], [0.003, 0.094, 28.772], [0.03, 1.473, 30.781], [2.003, 2.886, 30.703], [2.002, 4.32, 28.734], [-0.001, 5.659, 16.769], [-0.001, 7.159, 18.716], [2.001, 8.578, 18.781], [1.989, 9.922, 16.744], [0.001, 5.729, 20.724], [0.002, 7.133, 22.74], [1.999, 8.551, 22.778], [1.996, 9.971, 20.787], [0.002, 5.729, 24.751], [-0.002, 7.145, 26.749], [1.999, 8.557, 26.776], [1.998, 9.969, 24.774], [0.012, 5.731, 28.751], [0.022, 7.058, 30.791], [2.001, 8.501, 30.725], [1.999, 9.975, 28.781], [3.993, 0.038, 16.708], [3.995, 1.481, 18.704], [5.999, 2.897, 18.749], [5.98, 4.277, 16.743], [3.995, 0.081, 20.734], [3.995, 1.498, 22.741], [5.994, 2.912, 22.769], [5.992, 4.311, 20.757], [3.997, 0.082, 24.747], [4.002, 1.48, 26.763], [5.995, 2.903, 26.785], [5.994, 4.315, 24.778], [3.996, 0.094, 28.79], [3.974, 1.467, 30.824], [5.997, 2.84, 30.761], [5.996, 4.315, 28.793], [3.994, 5.626, 16.975], [3.995, 7.169, 18.834], [5.988, 8.579, 18.795], [5.998, 9.926, 16.774], [3.994, 5.724, 20.795], [3.995, 7.136, 22.782], [5.993, 8.544, 22.764], [5.995, 9.973, 20.789], [3.996, 5.725, 24.77], [4.001, 7.148, 26.75], [5.995, 8.566, 26.726], [5.995, 9.972, 24.739], [3.991, 5.732, 28.734], [3.982, 7.064, 30.757], [5.999, 8.406, 30.57], [5.997, 9.973, 28.717]]}, "run_times": ["r²SCAN+rVV10 relaxation of a strained layer in VASP, 2 runs (4 to 32 atoms): 31 to 3,449 s each on 16 vCPUs (AMD EPYC).", "r²SCAN and HSE06 levels of a strained layer in VASP, 2 runs (4 to 32 atoms): 118 to 1,927 s each on 16 vCPUs (AMD EPYC).", "r²SCAN levels of a strained layer, without and with spin–orbit coupling, in VASP, 2 runs (4 to 32 atoms): 30 to 628 s each on 16 vCPUs (AMD EPYC).", "r²SCAN relaxation of the superlattice in VASP (128 atoms): 1,906 s on 60 vCPUs (Intel Xeon)."]}